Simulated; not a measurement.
{"step": "CH2NH* → CH2* + NH*", "face": "hexagonal MoSi₂(10-11)", "about": "Part of a network of reactions for the thermal atomic layer deposition of MoSi2 on itself. The slab was cut from the crystal at rev-vdW-DF2's lattice (a = 4.612, c = 6.600 Å), and is 6.8 Å thick, with its lowest 45% of atoms held and Si outermost. In rev-vdW-DF2 it had the lowest surface energy, by only 0.7%, of 24 endings of 6 low-index faces that aren't polar, each in its smallest cell, at chemical potentials midway between those of the film's equilibria with its two neighbouring solids. In rev-vdW-DF2's tests of this slab with Cl, CO and an adatom, a finer k-mesh than the energies' moved an energy of adsorption by up to 0.02 eV (1.5%), a wider cell (where the site was the same) by 0.02 eV (1.3%), and more held layers by 0.03 eV (2.0%), where the percentages are of those energies' mean size. The solid MoSi2 of a cycle's reactions is the usual form, against which this one's static energy is +0.028 eV an atom in rev-vdW-DF2. The film is taken to be this form of the crystal, though it may grow in another, or be amorphous.", "method": "Plane-wave PAW DFT in our DFT code. rev-vdW-DF2 made the structures and vibrations, from starts that learned potentials proposed, and r²SCAN+rVV10, optB88-vdW and RPBE are single points on those structures. optB88-vdW is close kin to rev-vdW-DF2, so their agreement shows little, and RPBE has no dispersion, so it binds large fragments too weakly. A star marks what is adsorbed. Each fragment is alone in its cell on a clean face, where a film that grows is crowded and rough. Energies are electronic, with no zero-point energy unless they say so. The slab is Mo18Si42, with its lowest 27 atoms held, in a cell of 1.07 nm² by 22.5 Å, with a dipole correction. Its k-mesh is 2×2 shifted for structures and 3×3 for energies, which are extrapolated from a Gaussian smearing of 0.2 eV. Each energy had a search for lower electronic states. rev-vdW-DF2's also tested for a magnet, and the other methods have spin only where it found one. Wavenumbers are with the slab held still, so by the reduced mass the stretch of a bond to one of its atoms is too low, by up to about half where that atom is much the lighter. Reactants and products are each at their lowest found, and apart, from runs that aren't among those timed here. Free molecules and solids were relaxed in rev-vdW-DF2 too, in cells and meshes of their own, and each method has one cutoff for them and the slab. Atoms count as bonded within 1.22 times the sum of their covalent radii plus 0.1 Å, and hollows of different stacking aren't told apart.", "search": "The learned potential PET-MAD began 18 scans and 40 guesses with the bonds half made, and refined the lowest, which it also tried at 24 other places. Another learned potential climbed from 32 copies of the lowest tops. DFT tried 4 of the lowest paths, and a lower one may exist. Moves between sites and conformers are taken to be faster than the step. One calculator jumped between all these structures, which is the likely cause of any warning on its trajectory's energy.", "known_errors": ["Against 15 barriers of small molecules on Ru, Rh, Ir and NiAl, derived from measurements (three are those of functionals that match molecular beams, one of them RPBE), the mean absolute error was 0.41 eV (46% of the mean size) in rev-vdW-DF2, 0.50 (55%) in r²SCAN+rVV10, 0.35 (39%) in optB88-vdW and 0.16 (18%) in RPBE. On average rev-vdW-DF2 put the 7 from the gas 0.56 eV (77%) too low, the 5 splittings on the surface 0.29 eV (31%) too low and the 3 recombinations 0.28 eV (22%) too high. In rev-vdW-DF2, 29 differences between them of over 0.2 eV (0.87 on average) were 58% off, and 86% had the right sign. So rev-vdW-DF2 missed our pass mark (0.2 eV and 25%, with differences under 50% off and 85% right in sign). RPBE met it. Trends between faces are barely tested. No measured case had a halogen, a precursor or a large ligand, or was on Mo or a silicide.", "A random 162 steps were searched again on PET-MAD alone, about three times as hard and from another seed. In rev-vdW-DF2 its top was over 0.1 eV lower (about 14% of a typical barrier) in 24, and that much higher in 11. Only 10 of the lower ones were converged saddles that lead to the products, and those were at most 0.5 eV lower.", "As a test of the program alone, VASP made r²SCAN+rVV10 single points on the same structures for 1099 steps of smaller fragments without spin. Its barriers differed from our DFT code's by a mean 0.004 eV (0.6% of their mean size), and by at most 0.03."], "outcome": "The top is a saddle that was converged on DFT's forces, with a negative curvature along its mode. DFT relaxations from its two sides gave the structures before and after it. Those could stop at 0.05 eV/Å, so either may be a shelf and no true minimum.", "top_above_the_reactants_eV": {"rev-vdW-DF2": 1.4, "r²SCAN+rVV10": 1.53, "optB88-vdW": 1.34, "RPBE": 1.44, "range": "0.19 eV, 13% of their mean size (0.19 eV without RPBE)"}, "top_above_the_free_molecule_eV": {"rev-vdW-DF2": -0.73, "r²SCAN+rVV10": -0.84, "optB88-vdW": -0.77, "RPBE": 0.11, "range": "0.95 eV, 155% of their mean size (0.11 eV without RPBE)", "signs": "differ, but only by RPBE's"}, "reaction_energy_eV": {"rev-vdW-DF2": -0.55, "r²SCAN+rVV10": -0.6, "optB88-vdW": -0.58, "RPBE": -0.61, "range": "0.06 eV, 10% of their mean size (0.05 eV without RPBE)", "signs": "agree"}, "rates": {"about": "By transition-state theory, at kT/h over the highest in free energy of the top and the two sides, with no tunnelling, diffusion or count of equivalent paths. Where two fragments meet, a constant is per site, and is to be multiplied by both coverages. The adsorbate's atoms vibrate harmonically on a rigid slab, with imaginary modes and those under 50 cm⁻¹ raised to that, which understates the entropy of what is loosely bound.", "°C": [200, 300, 400], "forward": {"rev-vdW-DF2_zero_point_change_to_the_top_eV": -0.14, "rev-vdW-DF2_prefactor_over_the_top_at_300_°C_per_s": "2.0e+13", "log10_rate_constant_per_s": {"rev-vdW-DF2": [-0.3, 2.2, 4.0], "r²SCAN+rVV10": [-1.7, 1.0, 3.0], "optB88-vdW": [0.4, 2.8, 4.4], "RPBE": [-0.7, 1.8, 3.6], "range": [2.1, 1.8, 1.4], "range_without_RPBE": [2.1, 1.8, 1.4]}}, "backward": {"rev-vdW-DF2_zero_point_change_to_the_top_eV": -0.06, "rev-vdW-DF2_prefactor_over_the_top_at_300_°C_per_s": "1.6e+13", "log10_rate_constant_per_s": {"rev-vdW-DF2": [-7.0, -3.4, -0.9], "r²SCAN+rVV10": [-9.0, -5.1, -2.3], "optB88-vdW": [-6.7, -3.2, -0.7], "RPBE": [-8.1, -4.3, -1.7], "range": [2.3, 1.9, 1.6], "range_without_RPBE": [2.3, 1.9, 1.6]}}, "from_the_gas": {"about": "Of an ideal gas that is trapped at every collision, and then either leaves or takes this step, on 15 sites a nm².", "collisions_per_site_and_s_at_10_Pa": [15000.0, 14000.0, 13000.0], "log10_chance_per_collision": {"rev-vdW-DF2": [0.0, 0.0, 0.0], "r²SCAN+rVV10": [0.0, 0.0, 0.0], "optB88-vdW": [0.0, 0.0, 0.0], "RPBE": [-5.6, -5.4, -5.1], "range": [5.6, 5.4, 5.1], "range_without_RPBE": [0.0, 0.0, 0.0]}}}, "in_rev-vdW-DF2": {"apart": {"CH2NH*": "C to 1 Si; N to 1 Mo and 1 Si", "CH2*": "C to 2 Si", "NH*": "N to 1 Mo and 2 Si"}, "along_the_path": {"before": {"eV_against_the_top_on_the_structures_mesh": -1.35, "parting_C1–N4_Å": 1.51, "bonded": "C to 1 Si; N to 1 Mo and 1 Si"}, "top": {"eV_against_the_top_on_the_structures_mesh": 0.0, "parting_C1–N4_Å": 2.41, "bonded": "C to 1 Si; N to 1 Mo and 1 Si"}, "after": {"eV_against_the_top_on_the_structures_mesh": -1.17, "parting_C1–N4_Å": 3.04, "bonded": "C to 1 Mo and 1 Si; N to 1 Mo and 1 Si"}}, "at_the_top": {"bonds_to_the_slab_Å": {"C1–Si(s)": [1.85], "N4–Si(s)": [1.76], "N4–Mo(s)": [2.15]}, "own_bonds_Å": {"C1–H2": 1.09, "C1–H3": 1.09, "N4–H5": 1.02}, "bader_charge_e": -1.74, "bader_charges_e": {"C1": -0.77, "H2": 0.05, "H3": 0.04, "N4": -1.44, "H5": 0.38}, "work_function_eV": {"clean": 5.07, "with_it": 4.63}, "d_band_centre_of_the_bonded_atoms_when_clean_eV": -0.1, "largest_move_of_a_slab_atom_Å": 0.44, "wavenumbers_cm-1": "366i 182 233 350 506 559 603 620 708 785 870 1330 2998 3100 3433", "structure_Å": "C1 0.00 0.00 1.12; H2 1.05 -0.03 1.43; H3 -0.71 0.20 1.93; N4 -0.62 2.26 0.55; H5 -0.39 2.55 1.49; Si(s) -0.61 -0.74 -0.46; Mo(s) 0.21 3.31 -1.13; Si(s) -2.27 1.85 0.08"}}, "notes": ["No barrier was sought between the gas and its adsorbed state."], "run_times": ["a search for a fragment's poses with the learned potential PET-MAD (65 atoms): 170 s on 16 vCPUs (Intel Xeon).", "a search for a step's saddles with the learned potential PET-MAD (65 atoms): 765 s on 16 vCPUs (AMD EPYC).", "rev-vdW-DF2 search for a saddle and its ends in our DFT code, with the learned potential PET-MAD choosing the steps, 2 runs (65 atoms): 444 to 446 s each on 16 vCPUs (AMD EPYC, Intel Xeon).", "rev-vdW-DF2 relaxation of a slab in our DFT code (60 atoms): 35 s on 16 vCPUs (Intel Xeon).", "rev-vdW-DF2 single point on a slab in our DFT code, with a search for lower electronic states, 3 runs (60 to 65 atoms): 17 to 202 s each on 16 vCPUs (AMD EPYC, Intel Xeon).", "r²SCAN+rVV10 single point on a slab in our DFT code, with a search for lower electronic states, 2 runs (60 to 65 atoms): 61 to 91 s each on 16 vCPUs (AMD EPYC, Intel Xeon).", "optB88-vdW single point on a slab in our DFT code, with a search for lower electronic states, 2 runs (60 to 65 atoms): 29 to 101 s each on 16 vCPUs (AMD EPYC, Intel Xeon).", "RPBE single point on a slab in our DFT code, with a search for lower electronic states, 2 runs (60 to 65 atoms): 19 to 34 s each on 16 vCPUs (AMD EPYC, Intel Xeon).", "searches for saddles and their ends with a learned potential, and not DFT (65 atoms): 21 s on one shared H100.", "rev-vdW-DF2 force constants of an adsorbate by finite differences in our DFT code (65 atoms): 680 s on 16 vCPUs (Intel Xeon)."]}